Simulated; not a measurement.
{"film": "amorphous Ga–Zn oxide (Ga:Zn = 1:2)", "defect": "one H in an oxygen vacancy", "method": "Plane-wave PAW DFT in VASP 6.6.1, with the potentials In_d, Ga_d_GW, Zn, O and H, at 450 eV, in a periodic amorphous cell of about 72 metal atoms, made self-consistent at the one k-point (¼, ¼, ¼). Each run begins with a rough one in PBEsol, which in a charged cell gives a BRMIX warning, as it starts from neutral atoms. Every run is a single point at a structure that r²SCAN relaxed in our DFT code, in a cell that a learned potential had quenched. A defect's structure is a minimum from a search about one site. It needn't be the lowest there, nor its charge the stable one. The cell has one defect for about 100 O, and a uniform background cancels any charge. Its O are matched to the perfect film's by the least movement, which also names any vacant site, and a distance from the defect is from the nearest of that site and its H. r²SCAN and LAK are meta-GGAs, and HSE06 is a screened hybrid. A quadrupole coupling, as NMR sees it, is C_Q = eQV_zz/h, where V_zz is the largest principal value in size of the electric field gradient at the nucleus, with the atoms at rest and no spin. η is that tensor's asymmetry, from 0 to 1, and near 1 the sign of C_Q means little. Q is 2.85783 for ²H, −25.58 for ¹⁷O, 772 for ¹¹⁵In, 107 for ⁷¹Ga and 122 for ⁶⁷Zn, in mb (Pyykkö, Mol. Phys. 116, 1328, 2018), the last good to 8%. The cores are frozen, so their polarisation is left out. The atoms described are any H, any hydroxyl's O, the nearest metal to any H on metal and, where electrons are trapped, the nearby metal or pair of metals whose spheres gain most s electrons in r²SCAN. Beside an H, those must also match the metals that hold the electrons in our DFT code. If that leaves no O or no metal, the most changed one is added, which is that within 4 Å whose 1s level the defect moves most, up or down. In, Ga and Zn count as bonded to O within 2.65, 2.35 and 2.5 Å, and to H within 2.45, 2.2 and 2.25, and H to O within 1.3. Sites with no such form, which can be most of them, give no value. Two sites that lead to one form count once, and a quantity is over those that have it in all its methods.", "film's_making": "The film is modelled by 7 cubic, periodic and stoichiometric cells of 156 atoms, with no surface and no hydrogen of their own. A learned potential cooled each from a melt, at 30 K/ps from 1,900 to 700 K, at no pressure. Most compositions were cooled more slowly, but those like this one then tend to crystallise. 1 more of this film's cells was dropped for beginning to crystallise. r²SCAN relaxed the cells to zero pressure, though a cube keeps a shear stress of about 1 GPa, and aged them: it put a vacancy (neutral, and +2) or a proton at each O, or a hydride beside each metal atom, relaxed, undid that and relaxed again, and kept any form that was over 0.04 eV lower with no O–O or metal–metal bond. A wider search can still find lower ones. A sputtered or ALD film isn't made so, and its structure may differ.", "known_errors": "Against PySCF's r²SCAN with all electrons in 11 small molecules, the gradients at In, Ga and Zn were on average 10 to 12% too small with the usual potentials, and 2 to 4% with semicore ones, which free the next s and p shells. With either they were about 4% too small at O, and 3% too large at H. In four cells of amorphous InGaZnO₄, semicore potentials raised In's by 10%, Ga's by 9% and Zn's by 4%. No value here is corrected for that. In five defects' cells with the usual potentials, a cutoff of 600 eV or four k-points moved an element's in r²SCAN by under 1% on average. No larger cell was tried, and no second code has repeated a film.", "lab_check": "Against seven measured couplings of Zn, Ga and O in crystalline oxides and hydroxides, r²SCAN's median miss was 20%, which misses our bar of 15%, LAK's 20% and HSE06's 18%. r²SCAN's were 20 to 26% too small at three Ga, 43% at the one Zn, and up to 17% too large at three O. With semicore potentials, which we tried afterwards, its median miss was 18%. We found none at In or H, or in a film.", "summary_of": "Quadrupole couplings", "density_g/cm³": 5.14, "cells": 7, "the size of ²H's C_Q at an H on metal at charge +1, in MHz": {"values": 21, "how_many_of_those_are_of_a_form_that": {"leaves a lasting rearrangement of the film": 7, "lies over another that a wider search found at its site": 1}, "mean": {"r²SCAN": 0.065, "LAK": 0.068, "HSE06": 0.067}, "standard_deviation": {"r²SCAN": 0.013, "LAK": 0.013, "HSE06": 0.013}, "least": {"r²SCAN": 0.037, "LAK": 0.038, "HSE06": 0.038}, "most": {"r²SCAN": 0.089, "LAK": 0.092, "HSE06": 0.092}, "mean_by_the_atom's_neighbours,_or_for_a_hydroxyl's_H_by_its_O's": {"GaZn (13 values)": {"r²SCAN": 0.067, "LAK": 0.069, "HSE06": 0.069}, "Zn2 (5 values)": {"r²SCAN": 0.055, "LAK": 0.056, "HSE06": 0.057}}}, "the size of ²H's C_Q at an H on metal at charge −1 (with two electrons trapped on metals), in MHz": {"values": 23, "how_many_of_those_are_of_a_form_that": {"lies over another that a wider search found at its site": 12, "is of a sort that in HSE06 is almost never as stable as charge +1, except in Ga-rich films with no In": 23, "is shallow in r²SCAN, and may ionise in a larger cell": 6, "leaves a lasting rearrangement of the film": 3}, "mean": {"r²SCAN": 0.067, "LAK": 0.069, "HSE06": 0.069}, "standard_deviation": {"r²SCAN": 0.014, "LAK": 0.015, "HSE06": 0.014}, "least": {"r²SCAN": 0.028, "LAK": 0.029, "HSE06": 0.03}, "most": {"r²SCAN": 0.089, "LAK": 0.092, "HSE06": 0.092}, "mean_by_the_atom's_neighbours,_or_for_a_hydroxyl's_H_by_its_O's": {"Ga (5 values)": {"LAK": 0.08}, "GaZn (5 values)": {"r²SCAN": 0.078, "LAK": 0.08, "HSE06": 0.08}, "Zn (3 values)": {"r²SCAN": 0.07, "LAK": 0.073, "HSE06": 0.071}, "Zn2 (9 values)": {"r²SCAN": 0.056, "LAK": 0.058, "HSE06": 0.058}}}, "the size of ¹⁷O's C_Q at the most changed O within 4 Å at charge +1, in MHz": {"values": 21, "how_many_of_those_are_of_a_form_that": {"leaves a lasting rearrangement of the film": 7, "lies over another that a wider search found at its site": 1}, "mean": {"r²SCAN": 3.29, "LAK": 3.11, "HSE06": 3.4}, "standard_deviation": {"r²SCAN": 1.35, "LAK": 1.22, "HSE06": 1.4}, "least": {"r²SCAN": 1.63, "LAK": 1.66, "HSE06": 1.67}, "most": {"r²SCAN": 5.98, "LAK": 5.55, "HSE06": 6.16}, "mean_by_the_atom's_neighbours,_or_for_a_hydroxyl's_H_by_its_O's": {"GaZn2 (5 values)": {"r²SCAN": 4.76, "LAK": 4.44, "HSE06": 4.92}, "GaZn3 (10 values)": {"r²SCAN": 2.42, "LAK": 2.33, "HSE06": 2.51}}}, "the size of ¹⁷O's C_Q at the most changed O within 4 Å at charge −1 (with two electrons trapped on metals), in MHz": {"values": 23, "how_many_of_those_are_of_a_form_that": {"lies over another that a wider search found at its site": 12, "is of a sort that in HSE06 is almost never as stable as charge +1, except in Ga-rich films with no In": 23, "is shallow in r²SCAN, and may ionise in a larger cell": 6, "leaves a lasting rearrangement of the film": 3}, "mean": {"r²SCAN": 3.2, "LAK": 3.01, "HSE06": 3.32}, "standard_deviation": {"r²SCAN": 1.33, "LAK": 1.22, "HSE06": 1.37}, "least": {"r²SCAN": 1.25, "LAK": 1.14, "HSE06": 1.3}, "most": {"r²SCAN": 5.71, "LAK": 5.32, "HSE06": 5.9}, "mean_by_the_atom's_neighbours,_or_for_a_hydroxyl's_H_by_its_O's": {"GaZn2 (7 values)": {"r²SCAN": 4.45, "LAK": 4.15, "HSE06": 4.61}, "GaZn3 (6 values)": {"r²SCAN": 2.66, "LAK": 2.54, "HSE06": 2.74}, "Zn4 (6 values)": {"r²SCAN": 1.86, "LAK": 1.76, "HSE06": 1.94}}}, "the size of ⁶⁷Zn's C_Q at a metal with a share of the trapped electrons at charge −1 (with two electrons trapped on metals), in MHz": {"values": 25, "how_many_of_those_are_of_a_form_that": {"lies over another that a wider search found at its site": 16, "is of a sort that in HSE06 is almost never as stable as charge +1, except in Ga-rich films with no In": 25, "leaves a lasting rearrangement of the film": 2, "is shallow in r²SCAN, and may ionise in a larger cell": 6}, "mean": {"r²SCAN": 24.6, "LAK": 25.3, "HSE06": 25.6}, "standard_deviation": {"r²SCAN": 8.8, "LAK": 8.9, "HSE06": 8.9}, "least": {"r²SCAN": 12.8, "LAK": 12.4, "HSE06": 12.0}, "most": {"r²SCAN": 43.8, "LAK": 44.7, "HSE06": 44.8}, "mean_by_the_atom's_neighbours,_or_for_a_hydroxyl's_H_by_its_O's": {"2 O (3 values)": {"r²SCAN": 41.4, "LAK": 42.2, "HSE06": 42.4}, "3 O (21 values)": {"r²SCAN": 22.1, "LAK": 22.8, "HSE06": 23.2}}}, "the size of ⁶⁷Zn's C_Q at the nearest metal to an H on metal at charge +1, in MHz": {"values": 5, "how_many_of_those_are_of_a_form_that": {"leaves a lasting rearrangement of the film": 2, "lies over another that a wider search found at its site": 1}, "mean": {"r²SCAN": 17.4, "LAK": 17.8, "HSE06": 18.0}, "standard_deviation": {"r²SCAN": 3.1, "LAK": 3.1, "HSE06": 3.1}, "least": {"r²SCAN": 13.0, "LAK": 13.3, "HSE06": 13.6}}, "the size of ⁶⁷Zn's C_Q at the nearest metal to an H on metal at charge −1 (with two electrons trapped on metals), in MHz": {"values": 13, "how_many_of_those_are_of_a_form_that": {"is shallow in r²SCAN, and may ionise in a larger cell": 4, "is of a sort that in HSE06 is almost never as stable as charge +1, except in Ga-rich films with no In": 13, "lies over another that a wider search found at its site": 7, "leaves a lasting rearrangement of the film": 2}, "mean": {"r²SCAN": 25.3, "LAK": 25.6, "HSE06": 25.9}, "standard_deviation": {"r²SCAN": 13.1, "LAK": 13.2, "HSE06": 13.2}, "least": {"r²SCAN": 7.1, "LAK": 7.2, "HSE06": 7.3}, "most": {"r²SCAN": 56.0, "LAK": 56.2, "HSE06": 56.6}}, "the size of ⁷¹Ga's C_Q at a metal with a share of the trapped electrons at charge −1 (with two electrons trapped on metals), in MHz": {"values": 18, "how_many_of_those_are_of_a_form_that": {"lies over another that a wider search found at its site": 7, "is of a sort that in HSE06 is almost never as stable as charge +1, except in Ga-rich films with no In": 18, "is shallow in r²SCAN, and may ionise in a larger cell": 4, "leaves a lasting rearrangement of the film": 3}, "mean": {"r²SCAN": 25.9, "LAK": 27.1, "HSE06": 27.1}, "standard_deviation": {"r²SCAN": 7.8, "LAK": 7.7, "HSE06": 7.9}, "most": {"r²SCAN": 47.9, "LAK": 48.8, "HSE06": 48.8}}, "the size of ⁷¹Ga's C_Q at the nearest metal to an H on metal at charge +1, in MHz": {"values": 16, "how_many_of_those_are_of_a_form_that": {"leaves a lasting rearrangement of the film": 5}, "mean": {"r²SCAN": 17.1, "LAK": 17.1, "HSE06": 17.7}, "standard_deviation": {"r²SCAN": 7.6, "LAK": 7.6, "HSE06": 7.7}, "least": {"r²SCAN": 8.6, "LAK": 8.5, "HSE06": 9.2}, "most": {"r²SCAN": 35.1, "LAK": 35.1, "HSE06": 35.9}, "mean_by_the_atom's_neighbours,_or_for_a_hydroxyl's_H_by_its_O's": {"3 O and 1 H (13 values)": {"r²SCAN": 16.9, "LAK": 16.8, "HSE06": 17.5}, "4 O and 1 H (3 values)": {"r²SCAN": 18.0, "LAK": 18.3, "HSE06": 18.6}}}, "the size of ⁷¹Ga's C_Q at the nearest metal to an H on metal at charge −1 (with two electrons trapped on metals), in MHz": {"values": 10, "how_many_of_those_are_of_a_form_that": {"lies over another that a wider search found at its site": 5, "is of a sort that in HSE06 is almost never as stable as charge +1, except in Ga-rich films with no In": 10, "leaves a lasting rearrangement of the film": 1, "is shallow in r²SCAN, and may ionise in a larger cell": 2}, "standard_deviation": {"r²SCAN": 6.3, "LAK": 6.3, "HSE06": 6.3}, "least": {"r²SCAN": 11.6, "LAK": 11.6, "HSE06": 12.4}}}